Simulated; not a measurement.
{"formula": "Cs2Cd2Se2S", "space_group": "C2/m", "property": "electric field gradients and quadrupole couplings", "method": {"name": "r²SCAN+rVV10", "program": "dft", "known_error": "In our tests on 74 crystals, 83 quadrupole couplings of various elements lay typically 10% from the measured ones, and within 25% four times in five, though small ones can be far off."}, "notes": ["The gradients are for atoms at rest. Vzz is the tensor's principal value of largest size. A coupling is the size of eQVzz/h, for the isotope's tabulated quadrupole moment Q (Stone, IAEA, INDC(NDS)-0833, 2021).", "The remaining notes are on the crystal's structure and ground state.", "The gap in r²SCAN+rVV10 is typically 20 to 30% too narrow, by our tests."], "caution": "Some of these results are doubtful; see the notes after them.", "structure": {"cell": {"a": 14.252, "b": 4.4, "c": 8.711, "beta": 122.62}, "sites": [["Cs", "4i", 0.4371, 0, 0.6627], ["Cd", "4i", 0.1932, 0, 0.0742], ["Se", "4i", 0.1876, 0, 0.7515], ["S", "2a", 0, 0, 0]], "relaxed_in": "r²SCAN+rVV10", "starting_structure": "a calculated one from the Alexandria database"}, "values": {"sites": {"Cs": {"Vzz_1e21_V_per_m2": 8.16, "asymmetry": 0.69, "isotope": "133Cs", "quadrupole_coupling_size_MHz": 0.677, "highest_NQR_line_MHz": 0.138}, "Cd": {"Vzz_1e21_V_per_m2": 4.63, "asymmetry": 0.92}, "Se": {"Vzz_1e21_V_per_m2": -9.43, "asymmetry": 0.81}, "S": {"Vzz_1e21_V_per_m2": 13.8, "asymmetry": 0.14, "Vzz_axis": "towards a neighbouring Cd", "isotope": "33S", "quadrupole_coupling_size_MHz": 23.1, "highest_NQR_line_MHz": 11.6}}}, "ground_state": {"method": "r²SCAN+rVV10", "program": "dft", "energy_above_hull_meV_per_atom": 19, "magnetic_order": "none"}, "notes_on_the_results": {"notes": ["By Löwdin's projections, S's p orbital along the axis of Vzz holds 1.57 electrons, and the two across it 1.73 each on average. These counts move charge from anions to cations, so they compare only between sites with like neighbours, and to about 0.03 electron. In our tests an imbalance of under 0.2 electron followed the gradient poorly.", "Where the asymmetry is near 1, Vzz's sign and axis say little."]}, "run_times": {"this_property": ["r²SCAN+rVV10 single point with electric field gradients (7 atoms, 189 k-points): 19 s on 4 vCPUs (AMD EPYC).", "r²SCAN+rVV10 single point (7 atoms, 189 k-points): 26 s on 4 vCPUs (AMD EPYC).", "Together these used 3.0 vCPU-minutes."]}}